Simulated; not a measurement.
{"formula": "NaLi2Sb3S6", "space_group": "C2/m", "property": "electric field gradients and quadrupole couplings", "method": {"name": "r²SCAN", "program": "dft", "known_error": "In our tests on 74 crystals, 83 quadrupole couplings of various elements lay typically 10% from the measured ones, and within 25% four times in five, though small ones can be far off."}, "notes": ["The gradients are for atoms at rest. Vzz is the tensor's principal value of largest size. A coupling is the size of eQVzz/h, for the isotope's tabulated quadrupole moment Q (Stone, IAEA, INDC(NDS)-0833, 2021). A site's number counts its element's sites in the structure's order.", "Spin–orbit coupling is left out, which can move the gradients at and beside Sb. In our tests it moved some heavy elements' by next to nothing, and Bi's in Bi₂Se₃ by over half."], "caution": "Some of these results are doubtful; see the notes after them.", "structure": {"cell": {"a": 17.074, "b": 3.912, "c": 7.943, "beta": 101.86}, "sites": [["Na", "2a", 0, 0, 0], ["Li", "4i", 0.3372, 0, 0.6893], ["Sb", "2c", 0, 0, 0.5], ["Sb", "4i", 0.3288, 0, 0.1718], ["S", "4i", 0.1695, 0, 0.599], ["S", "4i", 0.1783, 0, 0.1065], ["S", "4i", 0.4873, 0, 0.7334]], "relaxed_in": "r²SCAN", "starting_structure": "a calculated one from the Alexandria database"}, "values": {"sites": {"Na": {"Vzz_1e21_V_per_m2": 0.86, "asymmetry": 0.28, "isotope": "23Na", "quadrupole_coupling_size_MHz": 2.16, "highest_NQR_line_MHz": 1.09}, "Li": {"Vzz_1e21_V_per_m2": -0.07, "asymmetry": 0.68, "isotope": "7Li", "quadrupole_coupling_size_MHz": 0.068, "highest_NQR_line_MHz": 0.037}, "Sb1": {"Vzz_1e21_V_per_m2": 8.99, "asymmetry": 0.18, "Vzz_axis": "towards a neighbouring S", "isotope": "121Sb", "quadrupole_coupling_size_MHz": 118, "highest_NQR_line_MHz": 35.2}, "Sb2": {"Vzz_1e21_V_per_m2": -11.7, "asymmetry": 0.05, "Vzz_axis": "at 16° to its shortest bond (to S)", "isotope": "121Sb", "quadrupole_coupling_size_MHz": 154, "highest_NQR_line_MHz": 46.2}, "S1": {"Vzz_1e21_V_per_m2": -3.38, "asymmetry": 0.91, "isotope": "33S", "quadrupole_coupling_size_MHz": 5.68, "highest_NQR_line_MHz": 3.21}, "S2": {"Vzz_1e21_V_per_m2": 6.51, "asymmetry": 0.53, "isotope": "33S", "quadrupole_coupling_size_MHz": 10.9, "highest_NQR_line_MHz": 5.71}, "S3": {"Vzz_1e21_V_per_m2": -3.3, "asymmetry": 0.03, "isotope": "33S", "quadrupole_coupling_size_MHz": 5.54, "highest_NQR_line_MHz": 2.77}}}, "ground_state": {"method": "r²SCAN", "program": "dft", "energy_above_hull_meV_per_atom": 60, "magnetic_order": "none"}, "notes_on_the_results": {"notes": ["By Löwdin's projections, Sb1's p orbital along the axis of Vzz holds 0.71 electrons, and the two across it 0.76 each on average; Sb2's p orbital along the axis of Vzz holds 0.80 electrons, and the two across it 0.74 each on average. These counts move charge from anions to cations, so they compare only between sites with like neighbours, and to about 0.03 electron. In our tests an imbalance of under 0.2 electron followed the gradient poorly.", "Where the asymmetry is near 1, Vzz's sign and axis say little.", "The remaining notes are on the crystal's structure and ground state.", "Without spin–orbit coupling, a narrow gap in r²SCAN of a compound of Sb, Te, Hg or Tl can be too wide as well as too narrow."]}, "run_times": {"this_property": ["r²SCAN single point with electric field gradients (12 atoms, 160 k-points): 26 s on 4 vCPUs (Intel Xeon).", "r²SCAN single point (12 atoms, 160 k-points): 30 s on 4 vCPUs (Intel Xeon).", "Together these used 3.7 vCPU-minutes."]}}